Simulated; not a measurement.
{"formula": "V3OF7", "space_group": "C222_1", "property": "refractive index and optical absorption", "method": {"name": "r²SCAN+U by independent particles, moved to HSE06's gap, without excitons, local fields, phonons or spin–orbit coupling", "program": "dft", "known_error": "We have no test on magnets, and in our tests on 54 other crystals with direct gaps over 1.2 eV, it missed the refractive index measured below the gap by 3% on average."}, "notes": ["The onsets share the error of HSE06's gap. In our tests on seven magnetic oxides of Ti or V, HSE06's gap was 0.9 to 2.2 eV wider than the measured one.", "Coordinates of k are in the reciprocal axes of the conventional cell.", "The remaining notes are on the crystal's structure and ground state.", "In our tests on five chlorides and bromides, the gap in r²SCAN with a U was up to 1.5 eV too narrow. We have tested no fluoride, whose gap may be several eV too narrow.", "r²SCAN+U can choose the wrong magnetic order, or give one to a crystal that really has none.", "With a U, an order of the d orbitals can distort a crystal far more than it really does."], "caution": "Some of these results are doubtful; see the notes after them.", "values": {"refractive_index_at_long_wavelengths": 1.95, "electronic_permittivity": 3.8, "refractive_index_at_589_nm": 2.26, "refractive_index_at_589_nm_by_polarisation": {"along a": 1.58, "along b": 1.64, "along c": 3.18}, "birefringence_at_long_wavelengths": 0.992, "birefringence_at_589_nm": 1.597, "abbe_number": null, "onset_of_direct_absorption_at_1_per_μm_eV": 2.72, "onset_above_band_gap_eV": 0.02, "onset_of_direct_absorption_at_10_per_μm_eV": 2.78, "direct_absorption_at_589_nm_per_μm": 0, "efficiency_of_an_ideal_solar_cell_0.5_μm_thick_by_direct_absorption_percent": 8.3}, "structure": {"cell": {"a": 3.952, "b": 15.006, "c": 9.809}, "sites": [["V", "4b", 0, 0.0411, 0.25], ["V", "8c", 0.0017, 0.18, 0.9259], ["O", "4b", 0, 0.7923, 0.25], ["F", "4b", 0, 0.5394, 0.25], ["F", "8c", 0.0018, 0.3023, 0.0343], ["F", "8c", 0.0044, 0.1349, 0.1159], ["F", "8c", 0.0074, 0.0526, 0.6146]], "relaxed_in": "r²SCAN+U (U = 1 eV on V)", "starting_structure": "a calculated one from the Alexandria database"}, "ground_state": {"method": "r²SCAN+U", "program": "dft", "energy_above_hull_meV_per_atom": 82, "magnetic_order": "ferromagnetic", "kind_of_order_is_decided_in_this_method": false}, "notes_on_the_results": {"notes": ["Every transition is moved up by 1.59 eV, which makes the least direct gap 2.72 eV, as in HSE06. The band gap in HSE06 is 2.70 eV, and without phonons nothing is absorbed between the two.", "The transition across r²SCAN+U's least direct gap, at the zone-boundary point k = (0, 1, 0), is weak: its Kane energy 2|p|²/m is 0.18 eV, as a mean over polarisations (0.00 along a, 0.00 along b and 0.55 along c). No transition at that point up to 3.0 eV higher has a mean Kane energy of 1 eV. But absorption is strong just above that gap, so the transition across the least direct gap doesn't describe the edge.", "Some polarisation reaches 1 per μm at 2.72 eV, and at 2.95 eV all of them do, a spread of 0.23 eV. By axis, it is first reached at 2.95 eV along a, 2.80 eV along b and 2.72 eV along c.", "Up to 10 eV, the mean ε₂, smoothed by 0.1 eV, has peaks of 13 at 3.1 eV, 0.56 at 7.0 eV and 2.3 at 8.7 eV.", "The mean index rises by 0.5205 from 656 to 486 nm, for an Abbe number of 2.4, which doesn't count, since the crystal absorbs at or near those wavelengths.", "Sunlight (AM1.5G) offers 4.0 mA/cm² above the band gap of 2.70 eV, of which a film 500 nm thick on a mirror, with no reflection at its front, absorbs 3.8. With only the radiative loss of a perfect absorber with that gap, a film's efficiency would be 8.3%. That is as uncertain as the absorption near the edge.", "The shift exceeds the gap that it corrects, so the strength of the absorption near the edge is uncertain. Where that absorption is strong, the index is uncertain too, even at long wavelengths. In a magnet one shift for all transitions is crude, and those within an ion's own shell, which colour many such crystals, are missing.", "The remaining notes are on the crystal's structure and ground state.", "The crystal's structure is within 0.1 Å of space group Cmcm.", "The crystal's relaxation began in space group Cmcm with 22 atoms in the primitive cell, and didn't keep that symmetry.", "The magnetic order is undecided, since the lowest states are too close to rank with confidence.", "The gap depends on the order: in r²SCAN+U and on the same k-points, another state, with opposed spins and no net moment, has a gap that is 0.08 eV wider."]}, "run_times": {"this_property": ["HSE06 single point with band energies, 2 runs (22 atoms, 48 k-points, bands at 1 k-point, spin-polarised): 71 s to 2.0 min each on 16 vCPUs (AMD EPYC).", "PBEsol+U single point, 2 runs (22 atoms, 10 k-points, spin-polarised): 14 to 19 s each on 4 vCPUs (AMD EPYC).", "PBEsol+U search for the lowest filling of the orbitals (22 atoms, 10 k-points, spin-polarised, light settings): 7.0 min on 4 vCPUs (AMD EPYC).", "r²SCAN+U single point with independent-particle optics (22 atoms, 144 k-points, 194 bands, k·p interpolation between the k-points, spin-polarised): 92 s on 16 vCPUs (AMD EPYC).", "r²SCAN+U single point with independent-particle optics (22 atoms, 144 k-points, 1 k-point for the optics, 59 empty bands, spin-polarised): 1.8 min on 16 vCPUs (AMD EPYC).", "Together these used 2.2 vCPU-hours."]}}